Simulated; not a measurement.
{"film": "amorphous In–Ga oxide (In:Ga = 1:1)", "defect": "one added H", "series": "Added H atoms in amorphous In–Ga oxide (In:Ga = 1:1), from site to site", "method": "Plane-wave PAW DFT in our DFT code, at the one k-point (¼, ¼, ¼) and at the film's own fixed lattice. r²SCAN found the structures, with the middle of a smooth cutoff at 330 eV in the searches and then at 540 eV. HSE06, DD-PBE0 and HISS are single points at those structures, at 510 eV. DD-PBE0 has 1/ε∞ = 0.275 of exact exchange, by the film's calculated ε∞, and HISS is a double range-separated hybrid. An even number of electrons was relaxed without spin, and then tested for a lower magnetic state in r²SCAN, but in the hybrids only at saddles with a narrow gap. \"HSE06, relaxed\" is no single point, but has each structure converged again in HSE06. At each charge DFT relaxed starting structures about the site, and for a full shell that stayed there a learned potential proposed more. The lowest form at the site was taken, which needn't be the lowest in the cell. Where hops were searched, it then settled, step by step, into any lower minimum that it reaches with its electrons kept, either over less than 0.2 eV or, if that minimum is no hop away, by a way no higher than its lowest hop. Values are for the settled form unless they say otherwise. H was searched throughout one sphere, of radius 3.5 Å about an O, so its forms lie at different places. At +1 it's a hydroxyl. At −1 it was searched as H⁻ on metal, and separately as a hydroxyl beside two electrons that metals trap within 4.2 Å of the H, and a level takes the lower of those in each method unless it says otherwise. That second search mostly began by drawing two metals together as the O between them made way. It had no learned potential, hops or settling, so how fast its form arises is unknown, and charge 0 wasn't started from it. A formation energy has the Fermi level at the conduction edge, counts O from ½O₂ and H from ½H₂ at rest, and has Kumagai and Oba's correction for a charge's images. A level (q/q′) is the Fermi level at which those charges tie. Levels are counted from the same method's conduction edge in the perfect cell, with its atoms at rest, so a negative one is in the gap and a positive one in the band. That edge is at Γ, from a 2×2×2 mesh. Electrons that spread over more than a quarter of the atoms are the band's, and give no value. Atoms' shares and charges, lengths and harmonic wavenumbers are r²SCAN's. A free energy adds the ideal gas and three modes for each atom that comes or goes, and no other change in the film's vibrations or edges. To see whether the glass itself had relaxed, each full shell's form was undone, with any missing O put back in the best of up to 25 holes. A form one hop away wasn't, and may include such a gain. It's the end of one of the lowest few hops, and others may end lower. In, Ga and Zn count as bonded to O within 2.65, 2.35 and 2.5 Å, and to H within 2.45, 2.2 and 2.25. A bond to O is broken or made if it passes that by 0.15 Å on both sides. Coordinates are in Å from the O, the vacant site, the H or the middle of two H.", "film's_making": "The film is modelled by 8 cubic, periodic and stoichiometric cells of 180 atoms, with no surface and no hydrogen of their own. A learned potential cooled each from a melt, at 10 K/ps from 1,900 to 700 K, at no pressure. r²SCAN relaxed the cells to zero pressure, though a cube keeps a shear stress of about 1 GPa, and aged them: it put a vacancy (neutral, and +2) or a proton at each O, or a hydride beside each metal atom, relaxed, undid that and relaxed again, and kept any form that was over 0.04 eV lower with no O–O or metal–metal bond. A wider search can still find lower ones. A sputtered or ALD film isn't made so, and its structure may differ.", "known_errors": "At 34 sites r²SCAN's search was repeated with twice the effort and another seed. Of their 60 forms, 49 kept their energy within 0.05 eV. Seven came out lower, by up to 0.4 eV (about 30% of r²SCAN's gap), and four higher, by up to 0.75. Forms in five compositions were relaxed again in cells eight times as large, in r²SCAN at the lower cutoff and with no new search. Some bare vacancies then gave their electrons to the band, and fell by 0.4 to 1.5 eV (30% of r²SCAN's gap or more), so the small cell can hold forms that a film wouldn't. They were all three neutral ones whose filled level lay within 0.3 eV of the conduction edge, three of 13 from there to 0.7, and seven of nine at +1 within 0.6, but none of 13 deeper forms. With electrons kept at the defect, 39 levels moved by 0.05 eV (root mean square; 4% of that gap), and 81 formation energies by 0.06, but 20 others, in which more than five atoms move over 0.5 Å, by 0.18 (15%). At the same structures, 16 r²SCAN levels differed in VASP by 0.04 eV, and 40 formation energies by 0.07 (root mean squares; 3 and 5% of the gap). From each method's conduction edge, 29 levels lay on average 0.57 eV higher in r²SCAN than in the RPA with G₀W₀'s edge, and 0.40 higher in HSE06 (19 and 14% of G₀W₀'s gap). DD-PBE0's and HISS's differed from the RPA's by 2 and 5% of it (root mean squares), though their gaps are 17% wider. Those tests were made before the hydroxyl was searched at −1. With about twice the starts its energy stayed within 0.05 eV at 17 of 24 sites, fell at six, by up to 0.3 eV (about 25% of r²SCAN's gap), and rose at one, by 0.4. A site then also starts from the whole cell's other minima, which lowered about one in eight, by a median of 0.3 eV and up to 1.2. Others may be missed by as much. In cells eight times as large, 20 forms with two electrons trapped beside one H were relaxed again too. Five of the nine whose filled level lay over r²SCAN's conduction edge or within 0.3 eV of it gave them to the band, but none of 11 deeper ones. With their electrons kept, their levels moved by 0.05 eV (root mean square; 3% of r²SCAN's gap). With the hydroxyl, 13 r²SCAN levels differed in VASP by 0.02 eV (2% of the gap), and 11 lay on average 0.57 eV over the RPA's, HSE06's 0.36 over, DD-PBE0's 0.04 under and HISS's 0.06 over (19, 12, 1 and 2% of G₀W₀'s gap). The correction for images puts its whole charge at the H, which by a model of two point charges lowers its level by about 0.02 eV.", "lab_check": "We found no measured thermodynamic level or formation energy of this defect in an amorphous film, so those and their trends with composition are unchecked. r²SCAN and HSE06 make H a shallow donor in crystalline ZnO, In₂O₃ and β-Ga₂O₃, as H or muonium is observed to be, while DD-PBE0 and HISS put its (+1/−1) level 0.3 eV under β-Ga₂O₃'s conduction edge. In dense amorphous InGaZnO₄ each method makes the lowest H⁺ stabler than the lowest H⁻ up to the conduction edge, in all eight cells, and in HSE06 no neutral atom was stable at any of 58 sites, as measured carriers and muons imply. A hydroxyl beside two trapped electrons, which was searched after that check, is stabler than the cell's lowest H⁺ at the edge in one of them in DD-PBE0 and HISS, and in none in r²SCAN or HSE06. With no bar set, H⁻'s filled level there (at the 50 or so sites where it stood out from the valence band) was on average 27% shallower in HSE06 than a measured state that grows with H but may be OH's, and 3 to 6% deeper in HISS and DD-PBE0. Five of hydrogen's harmonic wavenumbers in crystalline ZnO and In₂O₃ were 5.3% from measured ones in r²SCAN (root mean square, with the stretches' anharmonicity taken out), which just misses our bar of 5%. HSE06's gap of amorphous InGaZnO₄ is 21% under measured ones, and DD-PBE0's and HISS's are 8 to 9% over.", "cell": {"atoms": "In36 Ga36 O108", "side_Å": 13.16, "film's_density_g/cm³": 6.02}, "site": "cell 8, site 88, an O that was chosen at random, apart from its cell's others", "cell's_gap_eV": {"r²SCAN": 1.48, "HSE06": 2.55, "DD-PBE0": 3.5, "HISS": 3.57, "HSE06, relaxed": 2.63}, "calculated_static_permittivity_in_the_correction": 12.9, "charges": [{"charge": "+1", "starting_structures": "58, of which 10 went to another place or bonding", "hydrogen_is": "a hydroxyl", "hydrogen": [{"nearest_O_Å": 0.994, "next_O_Å": 1.69, "between_those_O_Å": 2.65, "nearest_O's_metals": "Ga at 1.88 Å (4 O), In at 2.12 Å (6 O)", "Bader_charge_e": 0.63}], "from_the_chosen_site_Å": 3.43, "film's_change": {"furthest_move": "O by 0.66 Å", "move_over_0.5_Å": "1 O", "bonds_broken": "1 Ga–O", "bonds_made": "1 In–O and 1 Ga–O"}, "atoms_within_3.5_Å_xyz": "H 0.00 0.00 0.00; O -0.62 0.72 -0.29; O 0.72 -1.27 0.85; O 1.86 1.32 0.47; Ga -1.88 0.30 -1.63; In -0.90 -0.99 2.29; In 0.33 2.61 -0.47; Ga 2.27 -0.42 1.54; O 1.48 -0.95 -2.18; O -2.40 -1.57 0.75; O -1.47 -1.47 -2.14; O -1.84 0.93 2.30; In 2.69 0.57 -1.44; In 1.73 -2.51 -0.81; O -0.92 1.12 -2.97; O 0.60 0.47 3.27; O 3.26 -1.08 -0.01; O -3.21 1.16 -0.73", "H's_wavenumbers_cm⁻¹": [3100, 1139, 910], "formation_energy_eV": {"r²SCAN": -1.24, "HSE06": -1.12, "DD-PBE0": -0.75, "HISS": -0.88, "HSE06, relaxed": -1.06}, "of_which_the_images'_correction_in_r²SCAN_eV": 0.08}, {"charge": "0", "searched_without": "any start from the hydroxyl beside trapped electrons, which with one electron may be a form too, and the lowest", "starting_structures": "2, of which 1 trapped their charge elsewhere in the film and 1 gave electrons to the conduction band", "no_form": "r²SCAN found none here, and the hybrids weren't tried."}, {"charge": "−1", "searched_as": "H⁻ on metal", "starting_structures": "45, of which 9 went to another place or bonding and 14 gave electrons to the conduction band", "hydrogen_is": "H on metal", "hydrogen": [{"nearest_O_Å": 2.381, "its_metals": "Ga at 1.67 Å (3 O), In at 1.84 Å (4 O)", "Bader_charge_e": -0.47}], "from_the_chosen_site_Å": 2.84, "film's_change": {"furthest_move": "O by 1.33 Å", "move_over_0.5_Å": "6 O, 1 In and 2 Ga", "bonds_broken": "3 In–O and 3 Ga–O", "bonds_made": "3 In–O and 2 Ga–O"}, "atoms_within_3.5_Å_xyz": "H 0.00 0.00 0.00; Ga -0.91 -1.03 -0.95; In 0.08 0.96 1.57; O -1.16 0.38 -2.04; O 1.44 -1.97 0.24; Ga 2.57 -0.57 -0.36; O 2.38 0.66 1.06; O -2.00 -1.85 0.26; O 1.89 -0.39 -2.03; O 0.56 -0.60 2.82; O -2.01 0.79 2.04; O -0.58 2.81 0.87; In 0.72 1.17 -2.77; O 1.22 2.63 -1.33; O -0.34 -2.50 -1.95; Ga 1.51 -2.03 2.08", "H's_wavenumbers_cm⁻¹": [1828, 865, 727], "highest_filled_Kohn–Sham_level_with_over_8%_on_H,_where_near_or_over_the_valence_edge_eV": {"HISS": -3.65, "HSE06, relaxed": -2.78}, "formation_energy_eV": {"r²SCAN": 1.13, "HSE06": 1.03, "DD-PBE0": 0.61, "HISS": 0.55, "HSE06, relaxed": 0.97}, "of_which_the_images'_correction_in_r²SCAN_eV": 0.08, "a_lower_form_one_hop_away": {"hop": "from H on metal to a hydroxyl", "barrier_in_r²SCAN_eV": 1.27, "formation_energy_eV": {"r²SCAN": 1.03, "HSE06": 0.77, "DD-PBE0": 0.38, "HISS": 0.49, "HSE06, relaxed": 0.68}}}, {"charge": "−1", "searched_as": "a hydroxyl beside two trapped electrons", "starting_structures": "99, of which 65 gave electrons to the conduction band and 17 went to another place or bonding, but the structure given came from the searches for H⁻ and its hops", "hydrogen_is": "a hydroxyl", "hydrogen": [{"nearest_O_Å": 0.974, "next_O_Å": 2.43, "between_those_O_Å": 3.32, "nearest_O's_metals": "Ga at 1.92 Å (4 O), In at 2.17 Å (5 O)", "Bader_charge_e": 0.59}], "trapped_electrons": {"of_the_highest_filled_level": "In with 2 O has 33% (and gains 0.89 e)"}, "from_the_chosen_site_Å": 2.73, "film's_change": {"furthest_move": "O by 1.07 Å", "move_over_0.5_Å": "6 O, 2 Ga and 1 In", "bonds_broken": "2 In–O and 3 Ga–O", "bonds_made": "1 In–O and 2 Ga–O"}, "atoms_within_3.5_Å_xyz": "H 0.00 0.00 0.00; O -0.20 0.05 -0.95; Ga 0.76 1.61 -1.56; O 1.49 0.32 1.89; O -1.51 -0.23 2.17; In -2.23 -0.55 -1.42; O 2.33 1.15 -0.81; O -1.72 -2.18 -0.05; In 0.23 -2.63 -0.98; O -0.28 2.87 -0.70; Ga 0.05 0.26 3.02; Ga -2.27 1.42 1.57; O -3.20 0.19 0.37; In 2.62 1.92 1.13; Ga -2.72 -1.53 1.56", "H's_wavenumbers_cm⁻¹": [3613, 983, 599], "trapped_electrons'_Kohn–Sham_level_eV": {"r²SCAN": 0.17, "HSE06": -0.19, "DD-PBE0": -0.94, "HISS": -0.48, "HSE06, relaxed": -0.46}, "formation_energy_eV": {"r²SCAN": 1.33, "HSE06": 1.13, "DD-PBE0": 0.77, "HISS": 0.95, "HSE06, relaxed": 1.02}, "of_which_the_images'_correction_in_r²SCAN_eV": 0.07, "relaxed_at_+1,_in_r²SCAN_at_the_lower_cutoff": {"over_the_form_given_at_+1_eV": 0.8, "film's_furthest_atom_from_its_first_place_Å": 0.24}}], "level_(+1/−1)_from_the_conduction_edge_eV": {"r²SCAN": 1.19, "HSE06": 1.08, "DD-PBE0": 0.68, "HISS": 0.71, "HSE06, relaxed": 1.02}, "that_level_with_each_form_at_−1_eV": {"searched as H⁻ on metal": {"r²SCAN": 1.19, "HSE06": 1.08, "DD-PBE0": 0.68, "HISS": 0.71, "HSE06, relaxed": 1.02}, "searched as a hydroxyl beside two trapped electrons": {"r²SCAN": 1.28, "HSE06": 1.13, "DD-PBE0": 0.76, "HISS": 0.92, "HSE06, relaxed": 1.04}}, "that_level_with_the_lower_forms_one_hop_away_eV": {"r²SCAN": 1.13, "HSE06": 0.95, "DD-PBE0": 0.57, "HISS": 0.69, "HSE06, relaxed": 0.87}, "stable_charge_at_the_conduction_edge,_before_any_hop": {"r²SCAN": "+1", "HSE06": "+1", "DD-PBE0": "+1", "HISS": "+1", "HSE06, relaxed": "+1"}, "those_methods_agree_on_it": true, "notes": ["In the first form at −1, the film doesn't go back once the defect is undone, but in r²SCAN stays 0.64 eV over where it began.", "In the second form at −1, in r²SCAN and HSE06, the highest filled level lies over the conduction edge or within 0.3 eV of it, so in a larger cell the band may take its electrons."], "note_on_the_runs": "A run of rough relaxations has up to four, with the time of all and the steps of the longest.", "run_times": ["rough r²SCAN relaxations of a search, in our DFT code, 33 runs (180 to 181 atoms): 45 to 540 s each on 8 vCPUs (AMD EPYC, Intel Xeon).", "relaxations with a learned potential, and not DFT, 2 runs (181 atoms): 8 to 9 s each on one shared H100.", "r²SCAN relaxation and single point, in our DFT code, 4 runs (180 to 181 atoms): 189 to 372 s each on 8 vCPUs (AMD EPYC, Intel Xeon).", "single points in HSE06, DD-PBE0, HISS, with the search for lower states, in our DFT code, 3 runs (180 to 181 atoms): 44 to 49 s each on one H200.", "HSE06 relaxation and single point, in our DFT code, 3 runs (180 to 181 atoms): 21 to 28 s each on one H200.", "r²SCAN force constants by finite differences, in our DFT code, 3 runs (181 atoms): 257 to 804 s each on 8 vCPUs (AMD EPYC, Intel Xeon).", "the molecule H₂ in each method, in our DFT code (2 atoms): 149 s on 8 vCPUs (AMD EPYC).", "rough r²SCAN relaxations of a search, in our DFT code, 27 runs (180 to 181 atoms): 217 to 3,263 s each on 4 vCPUs (AMD EPYC, Intel Xeon).", "single points in HSE06, DD-PBE0, HISS, with the search for lower states, in our DFT code (181 atoms): 58 s on one H100.", "HSE06 relaxation and single point, in our DFT code (181 atoms): 26 s on one H100.", "r²SCAN relaxation and single point, in our DFT code (180 atoms): 12 s on one H200.", "single points in r²SCAN, HSE06, DD-PBE0, HISS, with the search for lower states, in our DFT code (180 atoms): 130 s on one H200.", "single points in HSE06, with the search for lower states, in our DFT code (180 atoms): 44 s on one H200."]}